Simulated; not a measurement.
{"formula": "SnTe", "space_group": "Fm-3m", "property": "surface energy and work function", "of": {"face": "(1 1 0)", "termination": "half a plane of SnTe, with SnTe at 2.24 Å beneath it as cut"}, "method": {"name": "r²SCAN+rVV10 on a slab", "program": "dft", "known_error": "In our r²SCAN tests, work functions were 0.2 eV too low on average and up to 0.7 (37 faces of 16 crystals), and five elements' mean surface energies within 21% of measurement; compounds' are untested."}, "notes": ["The surface stress is rough: in our test on one face of a metal, it went from 0.8 to 1.9 N/m with the mesh and the thickness.", "The cut leaves half of one plane on each side, and a face that ends in a whole plane can have very different values.", "The cut breaks 14.1 Sn–Te (3.16 Å) bonds per nm², for the two new faces together.", "The slab is bare and stoichiometric. A learned potential (PET-OMat) chose its cut and starting positions, from which r²SCAN+rVV10 relaxed it. A reconstruction may have been missed, and no other thickness was tried.", "The values leave out spin–orbit coupling.", "The remaining notes are on the crystal's structure and ground state.", "The ground state's two gaps alone don't show whether spin–orbit coupling has inverted the bands."], "caution": "Some of these results are doubtful; see the notes after them.", "values": {"surface_energy_J_per_m2": 0.41, "work_function_eV": null, "tensile_surface_stress_averaged_over_directions_N_per_m": 0.0, "outer_atoms_move_out_from_slab_middle_A": {"Te": -0.02, "Sn": -0.27}}, "structure": {"cell": {"a": 6.33}, "sites": [["Sn", "4a", 0, 0, 0], ["Te", "4b", 0.5, 0.5, 0.5]], "relaxed_in": "r²SCAN+rVV10", "starting_structure": "a measured one from the Crystallography Open Database", "slab": {"atoms": 28, "thickness_A": 15.7, "surface_cell": {"a": 6.33, "b": 8.95, "gamma": 90.0}}}, "ground_state": {"method": "r²SCAN+rVV10", "program": "dft", "energy_above_hull_meV_per_atom": 0, "magnetic_order": "none"}, "notes_on_the_results": {"notes": ["The crystal has next to no gap, but the slab has one of 0.63 eV, and its Fermi level is taken at the middle of that. So its levels are unreliable, and aren't given as values.", "Another cut of this face gives 0.45 J/m².", "The remaining notes are on the crystal's structure and ground state.", "The ground state's bands, in r²SCAN+rVV10, touch or overlap only slightly, and that functional can close a real gap."]}, "run_times": {"this_property": ["The learned potential PET-OMat, first guess at the structure, which DFT may not use (2 atoms): 9 s on 4 vCPUs (AMD EPYC).", "The learned potential PET-OMat, screening and relaxations of candidate slabs, 3 runs (at most 128 atoms): from 16 s (1 face) to 47 s (8 faces) on 16 vCPUs (AMD EPYC), summing to 84 s.", "r²SCAN+rVV10 relaxation in a fixed cell, 5 runs (cell with vacuum): from 40 s (10 atoms, 81 k-points, 4 steps) to 6.7 min (28 atoms, 30 k-points, 5 steps) on 16 vCPUs, summing to 11 min.", "r²SCAN+rVV10 single point, 5 runs: from 26 s (2 atoms, 3,393 k-points) to 58 s (4 atoms, 1,827 k-points) on 4 vCPUs (AMD EPYC), summing to 3.6 min.", "r²SCAN+rVV10 single point, 4 runs (cell with vacuum): from 31 s (14 atoms, 117 k-points) to 73 s (28 atoms, 63 k-points) on 16 vCPUs, summing to 3.0 min.", "r²SCAN+rVV10 single point with band energies, 5 runs (cell with vacuum): from 24 s (10 atoms, 169 k-points, bands at 23 k-points) to 2.8 min (28 atoms, 63 k-points, bands at 16 k-points) on 16 vCPUs, summing to 5.3 min.", "Together these used 5.7 vCPU-hours.", "These runs were for 5 cuts of its faces together."]}}